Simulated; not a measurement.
{"formula": "CoSi", "space_group": "P2_13", "property": "relaxed structure and ground state", "method": {"name": "BEEF-vdW", "program": "VASP 6.6.1", "in_general": "The crystal is relaxed with density functional theory in VASP, a plane-wave PAW code, using BEEF-vdW, a nonlocal van der Waals functional that was trained on molecules, solids and surfaces, with spin. DFT starts from a learned potential's guess (PET-MAD or PET-OMat) where that lies near the starting structure, and from the starting structure too where the guess goes far. A few collinear magnetic orders are tried wherever a moment survives, and the relaxation keeps the starting symmetry unless such an order lowers it. All this is at 0 K, for perfectly ordered crystals, without zero-point energy, spin–orbit coupling or a Hubbard U. VASP gives the energies, forces and stresses, and our own optimiser moves the atoms and the cell, with the stress corrected for the finite cutoff."}, "values": {"volume_Å3_per_atom": 10.91, "density_g_per_cm3": 6.62, "formation_energy_eV_per_atom": -0.545, "band_gap_eV": 0.0, "magnetic_order": "none"}, "structure": {"cell": {"a": 4.436}, "sites": [["Co", "4a", 0.1047, 0.1047, 0.1047], ["Si", "4a", 0.4066, 0.4066, 0.4066]], "relaxed_in": "BEEF-vdW", "starting_structure": "a measured one from the Crystallography Open Database", "before_relaxation": {"space_group": "P2_13", "cell": {"a": 4.438}, "sites": [["Co", "4a", 0.11, 0.11, 0.11], ["Si", "4a", 0.407, 0.407, 0.407]]}}, "measured": ["Measured at an unlisted temperature: a = 4.438 Å (Boren, Arkiv foer Kemi, Mineralogi och Geologi, A 11, 1, 1933; COD 1010036). Cells that old were often given in kX units, and so may be 0.2% too short. The relaxed volume is 0.1% smaller. In the measured cell, the relaxed fractional coordinates put every atom within 0.05 Å of its measured place."], "notes_on_the_results": {"notes": ["Relaxed CoSi: space group P2_13, 8 atoms in the primitive cell, 10.91 Å³ per atom, 6.62 g/cm³", "Neighbours: Co has 7 Si (1 at 2.32, 3 at 2.34 and 3 at 2.43 Å) and 6 Co at 2.73 Å. Si has 7 Co (1 at 2.32, 3 at 2.34 and 3 at 2.43 Å) and 6 Si at 2.75 Å.", "Formation energy: −0.545 eV per atom, from ferromagnetic hcp Co (space group P6_3/mmc) and Si (space group Fd-3m).", "Magnetism: no moments. No lower state came from starting with parallel or opposed spins.", "Band gap (BEEF-vdW): none, as the valence and conduction bands overlap, by at least 0.21 eV. The density of states at the Fermi level, averaged over about 0.1 eV, is 0.18 per eV per atom."]}, "run_times": {"this_calculation": ["The learned potential PET-OMat, first guess at the structure, which DFT may not use (8 atoms): 12 s on 4 vCPUs (AMD EPYC).", "VASP, BEEF-vdW single point, 6 runs (8 atoms): from 21 s (256 k-points, light settings) to 99 s (250 k-points, spin-polarised, light settings) on 16 vCPUs, summing to 4.3 min.", "VASP, BEEF-vdW single point, 4 runs (16 atoms, spin-polarised, light settings): from 2.2 min to 3.4 min (both of those: 128 k-points) on 32 vCPUs, summing to 11 min.", "The learned potential PET-OMat, finite-difference Hessian to precondition DFT's relaxation (8 atoms): 11 s on 4 vCPUs (AMD EPYC).", "VASP, BEEF-vdW relaxation (8 atoms, 250 k-points, 4 steps): 65 s on 16 vCPUs (Intel Xeon).", "VASP, BEEF-vdW single point with band energies (8 atoms, 500 k-points, bands at 362 k-points): 2.6 min on 16 vCPUs (Intel Xeon).", "Together these used 8.1 vCPU-hours."]}}